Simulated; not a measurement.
{"formula": "VWRuPt", "space_group": "Pmmm", "property": "plasma frequency and Fermi velocity", "method": {"name": "r²SCAN", "program": "The DFT code and BoltzTraP2 26.3.1", "known_error": "In our tests on 28 metals, its plasma frequencies missed the measured ones by 13% in the median and were mostly too high, most of all in the magnets Fe and FeSn, at 1.7 and 2.6 times the measured."}, "notes": ["BoltzTraP2 interpolated the bands from 559 irreducible k-points. The sums over the Fermi surface are at 300 K, without spin–orbit coupling. The plasma frequency is Drude's, unscreened. All electrons are taken to have one mean free path λ, which isn't calculated. Correlations that make electrons heavier are left out."], "values": {"plasma_frequency_eV": 6.66, "rms_fermi_velocity_1e5_m_per_s": 5.94, "resistivity_times_mean_free_path_1e-16_ohm_m2": 6.98, "lowest_plasma_frequency_eV": 6.5, "highest_plasma_frequency_eV": 6.83, "resistivity_times_mean_free_path_along_best_axis_1e-16_ohm_m2": 6.21, "resistivity_times_mean_free_path_along_worst_axis_1e-16_ohm_m2": 7.57}, "structure": {"cell": {"a": 3.814, "b": 3.819, "c": 3.934}, "sites": [["V", "1a", 0, 0, 0], ["W", "1d", 0.5, 0, 0.5], ["Ru", "1g", 0, 0.5, 0.5], ["Pt", "1f", 0.5, 0.5, 0]], "relaxed_in": "r²SCAN", "starting_structure": "a calculated one from the Alexandria database"}, "ground_state": {"method": "r²SCAN", "program": "dft", "energy_above_hull_meV_per_atom": 84, "magnetic_order": "none"}, "notes_on_the_results": {"notes": ["The plasma frequency is 6.83 eV along c, 6.65 along b and 6.50 along a, with a root mean square of 6.66. On their own k-mesh, these sums have 0.69 states per eV and atom at the Fermi level.", "The resistivity times λ is 6.21 × 10⁻¹⁶ Ω m² along c, 7.33 along a and 7.57 along b, with a harmonic mean of 6.98."]}, "run_times": {"this_property": ["r²SCAN single point with band energies, 3 runs (4 atoms, 700 k-points): from 9 s (bands at 221 k-points) to 29 s (bands at 320 k-points) on 4 vCPUs, summing to 51 s.", "BoltzTraP2, band interpolation and Boltzmann transport, 2 runs (4 atoms, 6 bands): 11 s (221 irreducible k-points) and 12 s (559 irreducible k-points) on 4 vCPUs (AMD EPYC).", "Together these used 4.9 vCPU-minutes."]}}